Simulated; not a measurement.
{"formula": "Na2CoGeO4", "space_group": "Pc", "property": "surface energy and band edges", "of": {"face": "(1 0 -1)", "terminations": ["half a plane of O, with O at 0.17 Å and 2 O at 0.45 Å beneath it as cut", "half a plane of O, with Na2CoGe at 1.80 Å beneath it as cut"]}, "method": {"name": "r²SCAN+U (U = 2.3 eV on Co) on a slab", "program": "dft"}, "notes": ["The cut leaves half of one plane on each side, and a face that ends in a whole plane can have very different values.", "The cut breaks 12.4 Na–O (2.25 to 3.06 Å), 3.7 Co–O (1.96 to 1.98 Å) and 1.2 Ge–O (1.76 Å) bonds per nm², for the two new faces together.", "The slab's two sides differ, so its energy and stress are their means, and any pair of numbers is in the order of the terminations.", "With a U, the d or f electrons at a face may have several states, and no other was sought.", "The slab is bare and stoichiometric. A learned potential (PET-OMat) chose its cut.", "The remaining notes are on the crystal's structure and ground state.", "In our tests on oxides, the gap in r²SCAN with a U missed measured ones by 0.5 eV on average, and was about as often too wide as too narrow.", "r²SCAN+U can choose the wrong magnetic order, or give one to a crystal that really has none."], "caution": "Some of these results are doubtful; see the notes after them.", "structure": {"cell": {"a": 5.318, "b": 5.614, "c": 8.913, "beta": 126.6}, "sites": [["Na", "2a", 0, 0.1773, 0], ["Na", "2a", 0.2577, 0.3216, 0.7552], ["Co", "2a", 0.7618, 0.3154, 0.2482], ["Ge", "2a", 0.5208, 0.1834, 0.5024], ["O", "2a", 0.1774, 0.2947, 0.2971], ["O", "2a", 0.4613, 0.1194, 0.0269], ["O", "2a", 0.6357, 0.3431, 0.7049], ["O", "2a", 0.825, 0.2059, 0.4776]], "relaxed_in": "r²SCAN+U (U = 2.3 eV on Co)", "starting_structure": "a measured one from the Crystallography Open Database", "slab": {"atoms": 96, "thickness_A": 16.0, "surface_cell": {"a": 7.16, "b": 11.23, "gamma": 90.0}}}, "values": {"mean_surface_energy_J_per_m2": null, "ionisation_energy_eV": null, "electron_affinity_eV": null}, "ground_state": {"method": "r²SCAN+U", "program": "dft", "energy_above_hull_meV_per_atom": 0, "magnetic_order": "ferromagnetic", "kind_of_order_is_decided_in_this_method": false}, "notes_on_the_results": {"notes": ["Those differ slightly, which adds to the error of any difference between the runs, and can by itself fail a check.", "As cut, the slab has an electric field inside, from a polar cut or from charge that passes between its sides, and it wasn't relaxed. Another termination of this face needn't have one. Such a field tilts a slab's levels, and makes its energy depend on its thickness. So its figures are unreliable, and none is given as a value.", "The remaining notes are on the crystal's structure and ground state.", "The magnetic order is undecided, since the lowest states are too close to rank with confidence.", "The gap depends on the order: in r²SCAN+U and on the same k-points, another state, with opposed spins and no net moment, has a gap that is 0.16 eV wider."], "on_the_method": {"known_error": "None applies, since it gives no value."}}, "run_times": {"this_property": ["The learned potential PET-OMat, first guess at the structure, which DFT may not use (16 atoms): 8 s on 4 vCPUs (AMD EPYC).", "The learned potential PET-OMat, screening and relaxations of candidate slabs, 5 runs: from 12 s (at most 96 atoms) to 6.6 min (at most 96 atoms, 14 faces) on 16 vCPUs (AMD EPYC), summing to 18 min.", "r²SCAN+U relaxation in a fixed cell, 6 runs (spin-polarised): from 26 s (16 atoms, 60 k-points, 5 steps) to 9.6 min (160 atoms, 4 k-points, cell with vacuum, 8 steps) on 16 vCPUs (AMD EPYC), summing to 23 min.", "r²SCAN+U single point, 4 runs (16 atoms, spin-polarised): from 28 s (72 k-points) to 35 s (60 k-points) on 4 vCPUs (AMD EPYC), summing to 2.1 min.", "r²SCAN+U single point, 18 runs (spin-polarised): from 18 s (32 atoms, 36 k-points) to 30 min (96 atoms, 40 k-points, cell with vacuum) on 16 vCPUs (AMD EPYC), summing to 1.8 h.", "r²SCAN+U single point, 2 runs (176 atoms, spin-polarised, cell with vacuum): 16 min (4 k-points) and 1.9 h (33 k-points) on 32 vCPUs.", "r²SCAN+U single point with band energies, 2 runs (spin-polarised, cell with vacuum): 2.1 min (48 atoms, 12 k-points, bands at 29 k-points) and 11 min (160 atoms, 6 k-points, bands at 14 k-points) on 16 vCPUs (AMD EPYC).", "r²SCAN+U single point with band energies (16 atoms, 36 k-points, bands at 1 k-point, spin-polarised): 25 s on 4 vCPUs (AMD EPYC).", "HSE06 single point with band energies (16 atoms, 36 k-points, bands at 2 k-points, spin-polarised): 53 s on 16 vCPUs (AMD EPYC).", "HSE06 single point (32 atoms, 6 k-points, spin-polarised, cell with vacuum): 78 min on 16 vCPUs (AMD EPYC).", "HSE06 single point, out of memory (96 atoms, 4 k-points, spin-polarised, cell with vacuum): 83 s on 32 vCPUs (AMD EPYC).", "r²SCAN+U single point, with its SCF unconverged (96 atoms, 6 k-points, spin-polarised, cell with vacuum): 31 min on 16 vCPUs (AMD EPYC).", "r²SCAN+U single point (96 atoms, 6 k-points, spin-polarised, cell with vacuum): 75 min on 32 vCPUs (AMD EPYC).", "Together these used 181 vCPU-hours.", "These runs were for 6 cuts of its faces together."]}}